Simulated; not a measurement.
{"formula": "BiMnSe2", "space_group": "R-3m", "property": "relaxed structure and formation energy", "method": {"name": "r²SCAN+rVV10", "program": "dft"}, "notes": ["A learned potential took the relaxation's first steps, and DFT finished it. No distortion of lower symmetry was looked for, except any that an order of spins or orbitals brings, so the crystal may be unstable against one.", "The values with spin–orbit coupling rest on a further run, with no atom moved and the spins started along c. All the others leave it out.", "The hull is built from a list of measured and predicted phases of these elements, in the same method. Most of those were relaxed by a learned potential and then loosely by DFT, which in a few left the potential's cell as it was.", "In our tests the cohesive energies of 22 transition metals missed by 0.4 eV per atom on average, and a compound carries its elements' errors in proportion.", "Without spin–orbit coupling, which lowers free atoms of Tl, Pb, Bi and Po, the cohesive energy is too high.", "The states at the Fermi level are averaged over about 0.1 eV.", "Our list of phases has no other structure of this formula, so none was compared.", "Without a U, r²SCAN+rVV10 can turn an insulating sulfide or selenide with moments into a metal, as r²SCAN did GaV₄S₈ in our tests, though most such metals had no gap in HSE06 either.", "r²SCAN+rVV10 can give a metal moments that are too large, or that the real one lacks, and can choose the wrong order."], "caution": "Some of these results are doubtful; see the notes after them.", "values": {"formation_energy_eV_per_atom": -0.525, "energy_above_hull_meV_per_atom": 123, "cohesive_energy_eV_per_atom": 3.38, "band_gap_eV": 0.0, "states_at_fermi_level_per_eV_per_atom": 0.42, "unenhanced_sommerfeld_coefficient_mJ_per_K2_per_mol_of_atoms": 0.98, "density_g_per_cm3": 7.06, "volume_Å3_per_atom": 24.82, "magnetic_order": "ferromagnetic", "kind_of_order_is_decided_in_this_method": true, "net_moment_μB_per_formula_unit": 3.98, "formation_energy_with_spin_orbit_eV_per_atom": -0.519, "band_gap_with_spin_orbit_eV": 0.0, "states_at_fermi_level_with_spin_orbit_per_eV_per_atom": 0.42, "dimensions_of_bonding": 3, "is_polar": false, "nearest_neighbours_Å": {"Mn–Se": 2.54, "Bi–Se": 2.9}, "neighbours": {"Bi": "2 Se at 2.90 Å (180° apart)", "Mn": "6 Se at 2.54 Å [MnSe₆ octahedron]", "Se": "3 Mn at 2.54 Å and 1 Bi at 2.90 Å"}, "shortest_distances_of_other_pairs_Å": {"Bi–Bi": 3.64, "Mn–Mn": 3.64}, "lowest_mixture_of_other_formulas": [{"formula": "MnSe", "space_group": "P6_3/mmc", "share_of_atoms": 0.5, "formation_energy_eV_per_atom": -0.93, "structure_is_from": "the Materials Project"}, {"formula": "Bi2Se3", "space_group": "R-3m", "share_of_atoms": 0.417, "formation_energy_eV_per_atom": -0.439, "structure_is_from": "the Materials Project"}, {"formula": "Bi", "share_of_atoms": 0.083}], "energy_above_that_mixture_meV_per_atom": 123}, "structure": {"cell": {"a": 3.64, "c": 25.953}, "sites": [["Bi", "3a", 0, 0, 0], ["Mn", "3b", 0, 0, 0.5], ["Se", "6c", 0, 0, 0.1116]], "relaxed_in": "r²SCAN+rVV10", "before_relaxation": {"source": "a calculated one from the Alexandria database", "space_group": "R-3m", "cell": {"a": 3.643, "c": 26.238}, "sites": [["Bi", "3a", 0, 0, 0], ["Mn", "3b", 0, 0, 0.5], ["Se", "6c", 0, 0, 0.1126]]}}, "notes_on_the_results": {"notes": ["Through its 6 Se, Mn shares edges with 6 Mn. That count leaves out Bi.", "The formation energy is relative to rhombohedral Bi, antiferromagnetic δ-Mn (lower in r²SCAN+rVV10 than its usual form) and trigonal Se.", "The Mn ions lie on a symmetry axis and, by a rough count from the net moment, may have their d level partly filled, and no run started from a Jahn–Teller distortion that alternates from ion to ion. So r²SCAN+rVV10 could have missed a gap that needs such a distortion, or an order of the orbitals or charges."], "on_the_method": {"known_error": "On compounds with a large volume per atom in our tests, it missed measured formation enthalpies by 0.06 eV per atom and volumes by 1.7% on average. Its competing phases and elements may have used any of our builds. Put on one zero, their energies agreed within 0.13 meV per atom in nine of ten, but about one magnetic run in fifty ended in another state."}}, "run_times": {"relaxation_and_ground_state": ["The learned potential PET-OMat, first guess at the structure, which DFT may not use (4 atoms): 9 s on 4 vCPUs (AMD EPYC).", "r²SCAN+rVV10 single point, 4 runs (4 atoms, spin-polarised): from 8 s (100 k-points) to 15 s (784 k-points, light settings) on 4 vCPUs (AMD EPYC), summing to 49 s.", "r²SCAN+rVV10 single point, 9 runs (spin-polarised): from 6 s (8 atoms, 289 k-points, light settings) to 43 s (16 atoms, 784 k-points) on 16 vCPUs (AMD EPYC), summing to 2.7 min.", "r²SCAN+rVV10 relaxation, 7 runs (spin-polarised): from 11 s (4 atoms, 400 k-points, 6 steps) to 65 s (16 atoms, 784 k-points, 4 steps) on 16 vCPUs (AMD EPYC), summing to 3.6 min.", "r²SCAN+rVV10 single point with band energies (4 atoms, 3,136 k-points, bands at 267 k-points, spin-polarised): 25 s on 16 vCPUs (AMD EPYC).", "r²SCAN+rVV10 single point with density of states (4 atoms, 1,728 k-points, spin-polarised): 16 s on 16 vCPUs (AMD EPYC).", "r²SCAN+rVV10+SOC single point with density of states (4 atoms, 1,728 k-points): 26 s on 16 vCPUs (AMD EPYC).", "Together these used 2.1 vCPU-hours."]}}